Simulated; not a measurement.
{"formula": "La4Mg3Zn", "space_group": "P4/mmm", "property": "optical response and colour of a metal", "method": {"name": "r²SCAN", "program": "dft", "known_error": "In our tests on 21 metals, its reflectance near 633 nm missed the measured one by 4 percentage points in the median, but by 19 to 28 in copper, TiN and AuAl₂, and in an earlier test by 38 in VN."}, "notes": ["The spectrum is that of independent particles, without local fields or spin–orbit coupling. The free electrons' damping isn't calculated, but taken as 0.1 eV. The transitions between bands are smeared by 0.1 eV, and their lifetimes, which would smooth peaks and dips, are left out.", "A reflectance is a flat surface's at normal incidence, and the colour is that of its mirror reflection in daylight. They and ε are means over polarisations. The film is free-standing and has that mean ε, and the sunlight is AM1.5G. The sphere is far smaller than the wavelength, and a value for a range is a mean over photon energy.", "r²SCAN misplaces the f levels of La, so the transitions from or to them are unreliable.", "The lowest plasmon is taken as the first energy at which ε₁ rises through zero with an ε₂ under 2, or under 5 if that zero is sharp. The strongest peak of energy loss can lie far higher."], "structure": {"cell": {"a": 3.892, "c": 15.907}, "sites": [["La", "2g", 0, 0, 0.1278], ["La", "2g", 0, 0, 0.3919], ["Mg", "1c", 0.5, 0.5, 0], ["Mg", "2h", 0.5, 0.5, 0.2569], ["Zn", "1d", 0.5, 0.5, 0.5]], "relaxed_in": "r²SCAN", "starting_structure": "a calculated one from the Alexandria database"}, "values": {"unscreened_plasma_energy_of_free_electrons_eV": 2.82, "least_unscreened_plasma_energy_over_polarisations_eV": 2.46, "polarisation_of_plasmon_and_onset": "across c", "lowest_plasmon_eV": 4.85, "interband_onset_eV": null, "width_of_clear_window_above_plasmon_eV": 0.0, "reflectance_percent": {"450 nm": 59, "550 nm": 58, "633 nm": 61, "650 nm": 61}, "permittivity_at_633_nm": {"ε1": -6.7, "ε2": 19}, "interband_ε2": {"0.5 eV": 51, "0.75 eV": 32, "1 eV": 34, "1.25 eV": 35, "1.5 eV": 27, "2 eV": 19, "3 eV": 8.8, "5 eV": 5.2}, "plasmonic_quality_−ε1/ε2_at_633_nm": 0.35, "colour_CIELAB": {"L*": 82, "a*": 1, "b*": 0, "C*": 1}, "sunlight_absorbed_by_an_opaque_piece_percent": 39, "daylight_through_a_10_nm_film_percent": 26, "width_of_hyperbolic_range_eV": 0.0, "absorption_of_a_small_sphere_in_water_um2_per_um3": {"400 to 700 nm": 20, "700 to 1350 nm": 4.9}, "mean_interband_ε2_from_800_to_2500_nm": 34}, "ground_state": {"method": "r²SCAN", "program": "dft", "energy_above_hull_meV_per_atom": 4, "magnetic_order": "none"}, "notes_on_the_results": {"notes": ["The free electrons' plasma energy is 2.82 eV (3.0 across c and 2.5 along c). The plasmon is given for light polarised across c, where the crystal conducts best. That polarisation's ε₁ first rises through zero at 0.81 eV, but with an ε₂ of 36 that is too damped to count as a plasmon. The lowest zero that is sharp, or has little loss, is the plasmon at 4.85 eV. By axis, the lowest plasmons are: 4.85 eV (a zero at 0.81 eV is too damped) across c and none under 8 eV (a zero at 0.10 eV is too damped) along c.", "Up to 8 eV, the mean ε₂ of the transitions between bands has a local peak of 5.8 at 5.2 eV. For light polarised across c, the ε₂ of the transitions between bands is already over 1 at 0.3 eV, the lowest energy that is looked at, so no onset is given. It is over 1 at the plasmon, so no clear window, in which it would stay under 1, opens there.", "Between 0.5 and 5 eV, a small sphere of it in water absorbs with its most prominent peak at 4.52 eV, where its cross-section for each volume is 122 μm² per μm³ and ε is −2.2 + 3.3i. The sphere's plasmon needs ε₁ near −3.5 and a small ε₂.", "From 4.96 eV to 5.09 eV, ε₁ is negative for one polarisation and positive for another, and that is the widest of several such stretches. But to count as hyperbolic it has to be larger in size than ε₂ in both, and no such range is 0.05 eV wide. Within that stretch it comes nearest at 5.03 eV, where ε is 0.82 + 5.4i across c and −0.94 + 5.8i along c."]}, "run_times": {"this_property": ["r²SCAN single point with independent-particle optics (8 atoms, 256 k-points, 128-point k-mesh for the optics, 159 bands, k·p interpolation between the k-points): 91 s on 4 vCPUs (AMD EPYC)."]}}